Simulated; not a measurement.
{"formula": "Gd2O3", "space_group": "R-3c", "property": "lattice thermal conductivity", "of": {"temperature_K": 300}, "method": {"name": "the phonons' Boltzmann equation with three-phonon, four-phonon and isotope scattering but none by spins, and wave-like tunnelling between branches, on forces from r²SCAN", "program": "The DFT code, phono3py 4.13 and FourPhonon 1.3, with our own scripts for the force constants", "known_error": "In our test of r²SCAN near 300 K on 44 crystals that are bonded in three dimensions, it lay typically 13% above single crystals' measured values and 50% above polycrystals', and one in ten was off by a factor of 2. None of those was a metal or a magnet, or held hydrogen."}, "notes": ["The conductivity is a mean over directions, for the perfect lattice as it is at 0 K, whether or not that survives to this temperature.", "The force constants were fitted to the forces in 96 randomly displaced supercells, with Born charges found by perturbation theory with PBEsol, on the crystal as relaxed in that.", "The forces are those of the antiferromagnetic state that was calculated, at 0 K. Heat that the spins carry is left out, and so is their scattering of phonons. That scattering would lower the lattice's part, above all where the spins are disordered. In our test at 300 K, MnF₂, MnO and MnTe, and NiO and Fe₂O₃ with a U, came out at 0.7 to 1.4 times their measured conductivities, but Cr₂O₃ at 3.4 times.", "The strongest bonds set the cubic forces' share, which says little of a loosely held atom.", "The carriers' medians are weighted by the heat that each mode carries, and that of the free path needn't be the product of the other two. These medians follow whichever modes still carry the heat, so more scattering can raise them.", "Branches are counted from the lowest at each wavevector.", "The phonons' mesh has 1,089 wavevectors, and a listed mode's share of the heat is that of all its equivalent wavevectors together. The modes nearest Γ also stand for the longer waves that the mesh misses, so their shares, and those of the lowest frequencies, depend on the mesh.", "Tunnelling between branches is in the conductivity, and is left out of the shares of the heat and of the medians.", "The heat capacity and the diffusivity too are the vibrations' alone.", "Wavevectors q are in the reciprocal axes of the conventional cell.", "The remaining notes are on the crystal's structure and ground state.", "The gap in r²SCAN is typically 20 to 30% too narrow, by our tests.", "r²SCAN can choose the wrong magnetic order, or give one to a crystal that really has none."], "caution": "The crystal's structure or ground state is in some doubt; see the notes after the results.", "structure": {"cell": {"a": 5.899, "c": 15.235}, "sites": [["Gd", "12c", 0, 0, 0.1406], ["O", "18e", 0.2907, 0, 0.25]], "relaxed_in": "r²SCAN", "starting_structure": "a calculated one from the Alexandria database"}, "values": {"conductivity_W_per_m_K": 9.7, "conductivity_by_axis_W_per_m_K": {"a": 10, "b": 10, "c": 8.6}, "isotopically_pure_conductivity_W_per_m_K": 9.8, "conductivity_in_100_nm_grains_W_per_m_K": 5.3, "conductivity_by_axis_within_one_100_nm_grain_W_per_m_K": {"a": 5.7, "b": 5.7, "c": 4.6}, "frequency_below_which_heat_is_carried_in_100_nm_grains_cm-1": {"50%": 74, "90%": 169}, "percent_of_heat_by_the_lowest_three_branches_in_100_nm_grains": 59, "lattice_thermal_diffusivity_mm2_per_s": 4.3, "isochoric_heat_capacity_MJ_per_m3_K": 2.28, "heat_carriers": {"median_free_path_nm": 87, "median_speed_km_per_s": 2.6, "median_lifetime_ps": 29, "percent_of_heat_capacity_that_carries_half_the_heat": 0.75}, "frequency_below_which_heat_is_carried_cm-1": {"50%": 50, "90%": 139}, "percent_of_heat_by_frequency_cm-1": {"0 to 20": 9, "20 to 40": 27, "40 to 60": 22, "60 to 80": 14, "80 to 100": 9, "100 to 120": 5, "120 to 140": 4, "140 to 160": 3, "160 to 180": 2, "over 180": 5}, "percent_of_heat_by_branch": {"1": 20, "2": 31, "3": 26, "4": 4, "5": 3, "6": 3, "7 to 30": 13}, "modes_that_carry_the_most_heat": [{"branch": 3, "at": "q = (1/11, 0, 0)", "equivalent_wavevectors": 6, "frequency_cm-1": 34, "speed_km_per_s": 5.6, "lifetime_ps": 86, "percent_of_heat": 6.7}, {"branch": 2, "at": "q = (1/11, 0, 0)", "equivalent_wavevectors": 6, "frequency_cm-1": 17, "speed_km_per_s": 2.8, "lifetime_ps": 220, "percent_of_heat": 4.3}, {"branch": 3, "at": "q = (1/11, 0, 1/3)", "equivalent_wavevectors": 6, "frequency_cm-1": 47, "speed_km_per_s": 5.0, "lifetime_ps": 42, "percent_of_heat": 2.8}, {"branch": 1, "at": "q = (1/11, 0, 0)", "equivalent_wavevectors": 6, "frequency_cm-1": 16, "speed_km_per_s": 2.7, "lifetime_ps": 150, "percent_of_heat": 2.7}, {"branch": 2, "at": "q = (0, 1/11, 1/3)", "equivalent_wavevectors": 6, "frequency_cm-1": 27, "speed_km_per_s": 2.9, "lifetime_ps": 120, "percent_of_heat": 2.6}, {"branch": 2, "at": "q = (1/11, 0, 1/3)", "equivalent_wavevectors": 6, "frequency_cm-1": 24, "speed_km_per_s": 2.5, "lifetime_ps": 150, "percent_of_heat": 2.5}, {"branch": 3, "at": "q = (0, 0, 1/3)", "equivalent_wavevectors": 2, "frequency_cm-1": 32, "speed_km_per_s": 4.2, "lifetime_ps": 110, "percent_of_heat": 2.4}, {"branch": 1, "at": "q = (0, 1/11, 1/3)", "equivalent_wavevectors": 6, "frequency_cm-1": 24, "speed_km_per_s": 2.5, "lifetime_ps": 130, "percent_of_heat": 2.2}], "heat_capacity_weighted_anharmonic_linewidth_percent_of_frequency": 2.1, "cubic_forces_at_classical_thermal_displacements_percent_of_harmonic": 15, "four_phonon_percent_of_heat_carrying_phonons_scattering": 4, "tunnelling_percent_of_conductivity": 3}, "measured": ["Measured on Gd2O3 (Ia-3): thermal conductivity 0.1 W/(cm K), or 10 W/(m K).", "Measured on Gd2O3 (Ia-3): thermal conductivity 0.1 W/(cm K)."], "ground_state": {"method": "r²SCAN", "program": "dft", "energy_above_hull_meV_per_atom": 49, "magnetic_order": "antiferromagnetic"}, "notes_on_the_results": {"notes": ["The conductivity would be 4% higher without four-phonon scattering, and unchanged in the relaxation-time approximation.", "Our own correction for the longest sound waves, which phono3py's mesh samples poorly, gives 13% of the conductivity.", "The grains' walls are taken to scatter every phonon. The conductivity in grains includes 0.29 W/(m K) of tunnelling, which was calculated again with the walls' scattering added to the modes' widths. The values by axis within one grain include tunnelling.", "By the fitted force constants, the lowest optical mode at Γ is 113 cm⁻¹, moving the atoms mostly along c, with 100% of its kinetic energy on Gd; and the lowest mode of the waves that double the cell, at q = (0, 1/2, 1), is 68 cm⁻¹, with 91% of its kinetic energy on Gd. A mode can be low because its atoms are heavy, so these shares needn't show which atom is held most loosely.", "A separate calculation of its harmonic spectrum, by frozen waves, found no imaginary mode at its own wavevectors.", "The remaining notes are on the crystal's structure and ground state.", "The crystal lies 49 meV per atom above another structure of this formula, a measured one (COD 4004084) in space group Ia-3."]}, "run_times": {"this_property": ["Drawing of randomly displaced supercells: 1 s on 4 vCPUs (AMD EPYC).", "r²SCAN single point, 90 runs (spin-polarised): from 12 s (30 atoms, 12 k-points) to 33 s (50 atoms, 9 k-points) on 16 vCPUs (AMD EPYC), summing to 28 min.", "r²SCAN single point, 10 runs (spin-polarised): from 34 s (30 atoms, 6 k-points) to 45 s (40 atoms, 4 k-points) on 4 vCPUs (AMD EPYC), summing to 6.9 min.", "PBEsol single point, 2 runs (10 atoms, spin-polarised): 11 s (4×4×4 k-mesh) and 33 s (320 k-points) on 4 vCPUs (AMD EPYC).", "PBEsol relaxation (10 atoms, 4×4×4 k-mesh, spin-polarised, 6 steps): 23 s on 4 vCPUs (AMD EPYC).", "PBEsol single point with band energies, 2 runs (10 atoms, 320 k-points, spin-polarised): 39 s (bands at 44 k-points) and 48 s (bands at 62 k-points) on 4 vCPUs (AMD EPYC).", "PBEsol DFPT permittivity and Born charges with their ground state (10 atoms, 4×4×4 k-mesh, further k-points of its own for the field's response, spin-polarised): 18 s on 16 vCPUs (AMD EPYC).", "phono3py and FourPhonon, phonon Boltzmann transport with three-phonon scattering and randomly sampled four-phonon processes, after a fit of force constants to given forces (10 atoms, 1,089 three-phonon q-points): 3.8 min on 16 vCPUs (AMD EPYC).", "Together these used 9.2 vCPU-hours."]}}